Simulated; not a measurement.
{"material": "amorphous SiO₂/largely crystalline HfO₂ with an oxide layer of 75% Ta and 25% Sc", "family": "dipole layers between amorphous silica and largely crystalline hafnia", "design": {"dopant": "Sc", "codopant": "Ta", "share": 75}, "added_cations_1e14_per_cm2": {"Sc": 1.81, "Ta": 5.44}, "method": "Learned potentials made this structure. NEP89 quenched the two films, and PET-MAD relaxed them, and then, with every mass set to 25 u, melted the middle of the stack at 5000 K, held it at 3200 K for 4.5 ps, cooled it to 1400 K in 9 ps and then to 100 K, and relaxed it. r²SCAN at 500 eV (PAW, Γ point, dipole correction) then relaxed it for up to 12 steps, towards 0.12 eV/Å. Atoms tagged 0 stayed where the potentials put them, and those tagged 2 moved as one body. The undoped stacks' and crystalline oxides' values were calculated beforehand in the DFT code, with the same PAW files. A threshold shift is the vacuum step of a blank, which is the same stack with a layer of HfO₂, less this stack's.", "check_against_measurements": "This method missed its check: for six elements, differences between mean shifts were 0.32 V off, where 0.25 was allowed and predicting no change gives 0.44. That supports a large change's direction, and not its size. The other quantities are unchecked. Measured with Sc alone, in other stacks: −0.05 V for a whole film of its oxide, with fixed charge taken out (Adachi et al., ECS Transactions 11(4), 157, 2007).", "limits": "There is no silicon channel, gate metal or fixed charge, and the layer was put at the interface by hand. The potentials have no explicit long-range electrostatics. PET-MAD's energies favour large dipoles more than r²SCAN's do, so it probably exaggerates differences between layers. The slab's free faces can set its gap. The melt's height is fixed by an assumed volume for each oxide, which the added thickness mostly repeats.", "note": "This is one small glass. Its step scatters from glass to glass by 0.6 to 1.2 V, depending on the layer, so only the mean of many is a prediction. A state's shares are as the DFT code divides it among the atoms, and another division would give other shares.", "zero_of_the_shifts": "The blank only adds HfO₂ to HfO₂, which should shift nothing, yet its vacuum step lies 0.26 ± 0.05 V from that of the stack with no layer, for an unknown cause. So the zero of these shifts is unsure by about that much, and those from the blank were mostly more negative than the measured ones. This layer's mean shift is negative from the blank and positive from the stack with no layer, so the calculation doesn't show which way it moves a threshold.", "threshold_shift_of_all_cells_V": {"mean": -0.075, "standard_error": 0.071, "cells": 124, "mean_from_the_stack_with_no_layer": 0.193}, "r2SCAN": {"vacuum_step_hafnia_less_silica_eV": -2.515, "slab_gap_eV": 2.031, "highest_filled_state_shares": {"O": 0.94, "Si": 0.06, "Hf": 0.0, "Sc": 0.0, "Ta": 0.0}, "lowest_empty_state_shares": {"O": 0.35, "Si": 0.01, "Hf": 0.06, "Sc": 0.01, "Ta": 0.57}, "threshold_shift_V": 0.838, "largest_force_left_eV_per_angstrom": 0.111, "dopants": {"Sc": {"effective_coordination_number": 4.45, "oxygen_bond_angstrom": 2.047, "share_of_its_oxygens_on_Si": 0.2, "share_of_its_oxygens_on_Hf": 0.6}, "Ta": {"effective_coordination_number": 4.44, "oxygen_bond_angstrom": 1.901, "share_of_its_oxygens_on_Si": 0.21, "share_of_its_oxygens_on_Hf": 0.58}}, "Si_O_Si_bridges": 45, "oxygens_on_one_Si": 7, "O_O_bonds": 0}, "structure_from_the_learned_potentials": {"cell_angstrom": [10.5, 10.5, 30.0], "elements": "O O O O Si O O Si Si Si O O Si O O O O Si Si O O O O O Si Si O Si O O O O O Si Si Si O Si Si Si Si O O O O O O Si O O O O O O O O O O Si Si Si O O Si O O Si O O O Si O O O Hf O O Hf O O O Hf O O Hf O Hf Hf O O O O Hf Hf Hf O O O Hf Hf O O O O O O O Hf Hf Hf Hf O O Hf Hf O O O O Hf O O Hf Hf O Hf O Hf O O O Hf O O O O O O Hf O O O O O O O O O Sc O Ta O Ta Ta O O O Ta Sc O O Ta O Ta O O O O O O", "tags": "01001011111001110110111010011010100000000111001001101010000100000110111021211212122221222112111221122222221111111222111112112112121212122222121111111111111111111111111111", "positions_angstrom": [[6.782, 2.084, 7.702], [9.197, 8.51, 10.816], [2.41, 1.189, 8.5], [6.141, 0.869, 5.463], [2.728, 9.316, 10.857], [6.708, 7.78, 6.731], [5.371, 8.079, 15.071], [9.018, 1.907, 13.551], [10.097, 5.513, 9.983], [9.385, 9.252, 14.229], [2.155, 4.039, 12.637], [4.824, 8.987, 5.584], [7.979, 6.825, 7.149], [2.095, 2.662, 10.726], [4.709, 6.237, 10.017], [0.462, 6.674, 10.805], [10.348, 5.186, 8.384], [1.861, 1.227, 10.032], [8.178, 7.52, 10.015], [9.706, 1.882, 8.105], [0.372, 0.817, 10.132], [10.02, 8.199, 13.174], [8.558, 5.96, 10.372], [5.014, 4.557, 7.9], [7.343, 0.847, 11.282], [10.426, 5.354, 6.769], [1.465, 5.712, 6.317], [0.505, 3.856, 12.278], [2.366, 9.11, 9.33], [2.702, 5.34, 8.595], [10.459, 4.186, 10.814], [10.083, 3.88, 6.213], [10.312, 2.48, 12.741], [9.359, 0.531, 8.939], [7.016, 2.098, 6.09], [4.957, 0.007, 6.191], [5.346, 5.989, 5.641], [6.513, 0.741, 8.56], [1.21, 9.049, 8.223], [5.143, 7.518, 6.251], [9.977, 2.309, 6.559], [6.628, 7.913, 10.145], [9.397, 0.329, 13.868], [5.204, 0.1, 13.832], [9.336, 6.486, 6.274], [7.905, 10.429, 8.578], [2.898, 0.395, 11.034], [2.366, 6.455, 7.468], [0.948, 1.643, 6.224], [6.998, 9.908, 12.018], [6.147, 1.074, 10.15], [7.331, 5.355, 7.338], [1.479, 8.794, 11.752], [8.602, 1.874, 5.75], [4.182, 3.889, 10.474], [1.222, 7.476, 8.013], [6.362, 3.542, 5.69], [3.753, 7.246, 7.114], [2.174, 0.802, 6.904], [5.27, 7.452, 10.896], [5.979, 4.816, 6.619], [10.334, 9.829, 8.498], [5.356, 10.391, 7.788], [4.13, 4.898, 9.216], [1.809, 9.721, 6.876], [4.139, 8.596, 11.117], [3.272, 3.234, 11.657], [3.577, 0.885, 6.083], [8.686, 1.021, 10.489], [3.813, 9.995, 18.84], [0.049, 8.042, 11.619], [8.545, 7.534, 8.469], [7.581, 5.54, 22.711], [5.897, 3.963, 17.175], [2.329, 6.66, 23.007], [2.109, 6.836, 20.85], [7.238, 4.551, 19.576], [9.331, 1.408, 23.009], [9.374, 6.811, 20.834], [7.579, 8.067, 22.519], [3.909, 7.058, 19.02], [4.079, 4.076, 24.107], [4.071, 2.819, 22.524], [5.829, 8.032, 24.47], [2.329, 1.411, 23.009], [8.876, 2.864, 14.853], [5.831, 6.658, 23.002], [4.078, 9.325, 24.105], [2.332, 5.226, 24.537], [0.653, 6.316, 15.943], [0.675, 4.366, 18.719], [0.576, 8.066, 22.521], [5.856, 5.914, 19.015], [0.749, 8.115, 16.955], [3.995, 2.864, 20.448], [5.832, 5.224, 24.531], [0.577, 2.817, 22.526], [5.796, 2.072, 20.87], [7.717, 2.736, 20.397], [5.83, 1.409, 23.007], [9.33, 2.781, 24.479], [2.327, 8.033, 24.477], [5.829, 10.473, 24.534], [2.33, 10.475, 24.535], [4.079, 0.294, 22.715], [7.579, 2.816, 22.523], [4.356, 4.504, 19.325], [9.212, 5.461, 19.114], [10.47, 2.876, 17.14], [0.561, 2.951, 20.402], [4.188, 8.518, 20.373], [0.454, 6.937, 18.694], [9.298, 9.352, 20.308], [0.579, 9.322, 24.106], [7.58, 9.321, 24.104], [9.33, 10.471, 24.536], [2.197, 9.476, 20.695], [9.418, 4.111, 20.548], [5.831, 6.856, 20.817], [3.986, 6.981, 16.026], [5.97, 9.366, 20.342], [7.58, 0.292, 22.717], [2.374, 5.599, 19.304], [7.645, 8.318, 20.407], [9.329, 8.03, 24.473], [0.445, 8.262, 20.386], [2.294, 4.11, 20.677], [7.581, 4.075, 24.104], [0.91, 1.793, 18.675], [9.329, 5.224, 24.533], [7.403, 1.627, 18.741], [0.58, 4.073, 24.11], [2.371, 1.547, 20.813], [5.828, 2.784, 24.475], [10.05, 8.981, 15.679], [0.58, 0.29, 22.716], [0.582, 5.539, 22.717], [2.328, 2.783, 24.481], [9.332, 6.658, 23.004], [4.071, 8.069, 22.521], [9.411, 1.674, 20.891], [4.079, 5.542, 22.716], [8.008, 6.099, 15.716], [7.509, 9.431, 17.356], [5.749, 7.393, 12.472], [7.546, 1.808, 12.684], [0.953, 9.508, 18.504], [3.169, 5.124, 17.143], [7.148, 7.681, 16.297], [6.234, 3.672, 14.344], [5.352, 2.09, 14.258], [6.558, 1.376, 15.79], [1.405, 5.125, 14.794], [2.215, 0.26, 19.237], [9.479, 1.16, 16.861], [4.024, 2.54, 15.593], [1.264, 3.515, 15.76], [6.124, 9.018, 13.447], [7.617, 4.232, 15.75], [8.954, 4.1, 17.475], [3.09, 5.936, 14.564], [7.689, 0.742, 17.152], [4.261, 2.506, 12.711], [4.158, 3.486, 17.219], [5.622, 6.653, 17.155], [7.732, 6.99, 18.769], [0.12, 5.022, 13.412], [2.613, 8.267, 16.495], [7.773, 8.854, 14.459], [3.606, 2.154, 18.508]]}, "structure_after_r2SCAN": {"cell_angstrom": [10.5, 10.5, 30.0], "elements": "O O O O Si O O Si Si Si O O Si O O O O Si Si O O O O O Si Si O Si O O O O O Si Si Si O Si Si Si Si O O O O O O Si O O O O O O O O O O Si Si Si O O Si O O Si O O O Si O O O Hf O O Hf O O O Hf O O Hf O Hf Hf O O O O Hf Hf Hf O O O Hf Hf O O O O O O O Hf Hf Hf Hf O O Hf Hf O O O O Hf O O Hf Hf O Hf O Hf O O O Hf O O O O O O Hf O O O O O O O O O Sc O Ta O Ta Ta O O O Ta Sc O O Ta O Ta O O O O O O", "tags": "01001011111001110110111010011010100000000111001001101010000100000110111021211212122221222112111221122222221111111222111112112112121212122222121111111111111111111111111111", "positions_angstrom": [[6.782, 2.084, 7.702], [9.231, 8.47, 10.784], [2.41, 1.189, 8.5], [6.141, 0.869, 5.463], [2.721, 9.305, 10.868], [6.708, 7.78, 6.731], [5.21, 8.058, 14.983], [8.976, 1.706, 13.478], [10.064, 5.46, 9.972], [9.236, 9.059, 14.112], [2.084, 3.89, 12.623], [4.824, 8.987, 5.584], [7.979, 6.825, 7.149], [2.055, 2.681, 10.619], [4.671, 6.264, 9.955], [0.471, 6.581, 10.799], [10.348, 5.186, 8.384], [1.818, 1.208, 10.007], [8.179, 7.498, 10.004], [9.706, 1.882, 8.105], [0.334, 0.81, 10.132], [9.99, 8.029, 13.127], [8.537, 5.938, 10.369], [5.014, 4.557, 7.9], [7.3, 0.713, 11.252], [10.426, 5.354, 6.769], [1.465, 5.712, 6.317], [0.417, 3.713, 12.225], [2.372, 9.102, 9.338], [2.702, 5.34, 8.595], [10.371, 4.104, 10.783], [10.083, 3.88, 6.213], [10.228, 2.318, 12.652], [9.359, 0.531, 8.939], [7.016, 2.098, 6.09], [4.957, 0.007, 6.191], [5.346, 5.989, 5.641], [6.513, 0.741, 8.56], [1.21, 9.049, 8.223], [5.143, 7.518, 6.251], [9.977, 2.309, 6.559], [6.627, 7.893, 10.115], [9.342, 0.131, 13.754], [5.006, -0.028, 13.561], [9.336, 6.486, 6.274], [7.905, 10.429, 8.578], [2.822, 0.39, 11.056], [2.366, 6.455, 7.468], [0.948, 1.643, 6.224], [6.974, 9.772, 11.969], [6.111, 1.016, 10.148], [7.331, 5.355, 7.338], [1.487, 8.716, 11.752], [8.602, 1.874, 5.75], [4.168, 3.921, 10.489], [1.222, 7.476, 8.013], [6.362, 3.542, 5.69], [3.753, 7.246, 7.114], [2.174, 0.802, 6.904], [5.26, 7.434, 10.84], [5.979, 4.816, 6.619], [10.334, 9.829, 8.498], [5.356, 10.391, 7.788], [4.13, 4.898, 9.216], [1.809, 9.721, 6.876], [4.171, 8.622, 11.145], [3.224, 3.193, 11.581], [3.577, 0.885, 6.083], [8.654, 0.981, 10.515], [3.587, 9.652, 18.444], [0.063, 7.957, 11.586], [8.545, 7.534, 8.469], [7.369, 5.243, 22.328], [5.723, 3.742, 16.973], [2.117, 6.362, 22.625], [2.039, 6.588, 20.453], [7.062, 4.3, 19.306], [9.119, 1.11, 22.626], [9.162, 6.537, 20.482], [7.367, 7.769, 22.136], [3.668, 6.804, 18.418], [3.867, 3.778, 23.725], [3.859, 2.522, 22.142], [5.618, 7.735, 24.088], [2.117, 1.113, 22.626], [8.904, 2.614, 14.843], [5.619, 6.361, 22.62], [3.867, 9.028, 23.723], [2.12, 4.928, 24.155], [0.59, 5.999, 15.795], [0.469, 4.08, 18.368], [0.364, 7.768, 22.139], [5.686, 5.557, 18.613], [0.581, 7.825, 16.677], [3.793, 2.573, 20.086], [5.621, 4.927, 24.148], [0.366, 2.519, 22.144], [5.592, 1.799, 20.522], [7.523, 2.48, 20.056], [5.618, 1.111, 22.625], [9.118, 2.483, 24.096], [2.115, 7.735, 24.094], [5.618, 10.175, 24.151], [2.119, 10.177, 24.152], [3.867, -0.004, 22.333], [7.367, 2.519, 22.141], [4.135, 4.237, 19.011], [9.049, 5.181, 18.799], [10.222, 2.552, 16.728], [0.365, 2.649, 20.008], [3.932, 8.162, 19.959], [0.278, 6.638, 18.413], [9.066, 9.068, 19.984], [0.367, 9.024, 23.723], [7.368, 9.023, 23.722], [9.118, 10.174, 24.153], [2.007, 9.204, 20.369], [9.249, 3.832, 20.231], [5.547, 6.558, 20.391], [3.84, 6.905, 15.911], [5.695, 9.065, 20.038], [7.368, -0.006, 22.334], [2.153, 5.283, 18.917], [7.394, 8.06, 19.986], [9.117, 7.732, 24.091], [0.224, 8.008, 20.038], [2.077, 3.815, 20.314], [7.369, 3.777, 23.721], [0.752, 1.497, 18.288], [9.117, 4.926, 24.15], [7.105, 1.426, 18.406], [0.368, 3.776, 23.728], [2.168, 1.254, 20.45], [5.617, 2.486, 24.093], [9.763, 8.746, 15.602], [0.368, -0.008, 22.333], [0.37, 5.241, 22.334], [2.116, 2.486, 24.098], [9.12, 6.36, 22.621], [3.859, 7.771, 22.139], [9.203, 1.386, 20.497], [3.867, 5.245, 22.334], [8.037, 5.917, 15.579], [7.241, 9.131, 17.378], [5.708, 7.227, 12.401], [7.456, 1.651, 12.696], [0.718, 9.205, 18.234], [2.935, 4.792, 16.818], [7.087, 7.457, 16.145], [6.22, 3.51, 14.17], [5.366, 1.904, 14.0], [6.484, 1.061, 15.514], [1.456, 4.842, 14.679], [2.021, -0.039, 18.881], [9.286, 0.771, 16.69], [3.977, 2.287, 15.291], [1.209, 3.165, 15.538], [5.96, 8.886, 13.34], [7.505, 4.093, 15.588], [8.735, 3.753, 17.26], [3.075, 5.808, 14.431], [7.497, 0.409, 16.949], [4.239, 2.406, 12.543], [3.986, 3.196, 16.916], [5.552, 6.301, 16.76], [7.547, 6.688, 18.401], [0.05, 4.829, 13.393], [2.371, 8.185, 16.141], [7.628, 8.694, 14.338], [3.451, 1.839, 18.174]]}, "run_times": ["melt and quench of 2 cells with the learned potential PET-MAD, 64 runs (170 atoms): 2,195 to 5,505 s each on 4 vCPUs (AMD EPYC, Intel Xeon).", "r²SCAN relaxation, 126 runs (170 atoms): 146 to 971 s each on 16 vCPUs (AMD EPYC, Intel Xeon).", "HSE06 single point, 4 runs (170 atoms): 446 to 531 s each on 16 vCPUs (AMD EPYC)."]}